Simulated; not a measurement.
{"formula": "Ba3SrSb3", "space_group": "P2_13", "property": "electric field gradients and quadrupole couplings", "method": {"name": "r²SCAN+rVV10", "program": "dft", "known_error": "In our tests on 74 crystals, 83 quadrupole couplings of various elements lay typically 10% from the measured ones, and within 25% four times in five, though small ones can be far off."}, "notes": ["The gradients are for atoms at rest. Vzz is the tensor's principal value of largest size. A coupling is the size of eQVzz/h, for the isotope's tabulated quadrupole moment Q (Stone, IAEA, INDC(NDS)-0833, 2021). A site's number counts its element's sites in the structure's order.", "Spin–orbit coupling is left out, which can move the gradients at and beside Sb. In our tests it moved some heavy elements' by next to nothing, and Bi's in Bi₂Se₃ by over half."], "caution": "Some of these results are doubtful; see the notes after them.", "structure": {"cell": {"a": 10.327}, "sites": [["Ba", "4a", 0.0743, 0.0743, 0.0743], ["Ba", "4a", 0.3215, 0.3215, 0.3215], ["Ba", "4a", 0.5739, 0.5739, 0.5739], ["Sr", "4a", 0.8232, 0.8232, 0.8232], ["Sb", "12b", 0.0051, 0.7503, 0.1203]], "relaxed_in": "r²SCAN+rVV10", "starting_structure": "a calculated one from the Alexandria database"}, "values": {"sites": {"Ba1": {"Vzz_1e21_V_per_m2": -6.2, "asymmetry": 0.0, "isotope": "137Ba", "quadrupole_coupling_size_MHz": 35.4, "highest_NQR_line_MHz": 17.7}, "Ba2": {"Vzz_1e21_V_per_m2": -4.24, "asymmetry": 0.0, "isotope": "137Ba", "quadrupole_coupling_size_MHz": 24.2, "highest_NQR_line_MHz": 12.1}, "Ba3": {"Vzz_1e21_V_per_m2": -6.5, "asymmetry": 0.0, "isotope": "137Ba", "quadrupole_coupling_size_MHz": 37.1, "highest_NQR_line_MHz": 18.6}, "Sr": {"Vzz_1e21_V_per_m2": -2.07, "asymmetry": 0.0, "isotope": "87Sr", "quadrupole_coupling_size_MHz": 15.2, "highest_NQR_line_MHz": 2.54}, "Sb": {"Vzz_1e21_V_per_m2": 4.22, "asymmetry": 0.29, "Vzz_axis": "towards a neighbouring Sr", "isotope": "121Sb", "quadrupole_coupling_size_MHz": 55.5, "highest_NQR_line_MHz": 16.4}}}, "ground_state": {"method": "r²SCAN+rVV10", "program": "dft", "energy_above_hull_meV_per_atom": 44, "magnetic_order": "none"}, "notes_on_the_results": {"notes": ["By Löwdin's projections, Sb's p orbital along the axis of Vzz holds 1.29 electrons, and the two across it 1.30 each on average. These counts move charge from anions to cations, so they compare only between sites with like neighbours, and to about 0.03 electron. In our tests an imbalance of under 0.2 electron followed the gradient poorly.", "At Ba1, Ba2, Ba3 and Sr, a coarser mesh of k-points may change the gradient by up to a quarter, or by 0.04 × 10²¹ V/m² where it is small.", "The remaining notes are on the crystal's structure and ground state.", "The ground state's Fermi level lies about 0.4 eV below a gap of about 1.3 eV, with 4 holes between them for every 28 atoms.", "Spin–orbit coupling takes the ground state's density of states at the Fermi level from 1.02 to 0.75 per eV per atom. So large a change may come from a sharp peak, and is then unreliable."]}, "run_times": {"this_property": ["r²SCAN+rVV10 single point with electric field gradients, 2 runs (28 atoms): 31 s (54 k-points) and 45 s (5×5×5 k-mesh) on 16 vCPUs (Intel Xeon).", "r²SCAN+rVV10 single point (28 atoms, 5×5×5 k-mesh): 1.7 min on 16 vCPUs (Intel Xeon).", "Together these used 47 vCPU-minutes."]}}